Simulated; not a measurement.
{"formula": "Rb12KO7", "space_group": "R-3", "property": "Bader charges", "method": {"name": "r²SCAN+rVV10, with Bader's analysis of the density", "program": "our DFT code", "known_error": "In our tests on over 100 crystals, our DFT code's and VASP's mean charges of an element differed by 0.01 e in the median, and by about 0.3 e at most, in perchlorates, where our DFT code's match a calculation with all the electrons."}, "notes": ["A Bader charge is not an oxidation state: in a salt it's usually smaller, and in an alloy it also counts how the atoms share the space.", "Our own script averages the atoms' charges, and gives any maximum of the density on a bond between two like atoms of a non-metal or metalloid to those atoms.", "Electrons between the atoms, as in an electride, count as an atom's unless the density has a maximum there."], "caution": "The crystal's structure or ground state is in some doubt; see the notes after the results.", "structure": {"cell": {"a": 14.35, "c": 9.962}, "sites": [["Rb", "18f", 0.0318, 0.1562, 0.3222], ["Rb", "18f", 0.0335, 0.5581, 0.6653], ["K", "3a", 0, 0, 0], ["O", "3b", 0, 0, 0.5], ["O", "18f", 0.0306, 0.188, 0.8229]], "relaxed_in": "r²SCAN+rVV10", "starting_structure": "a calculated one from the Alexandria database"}, "values": {"mean_charges_e": {"Rb": 0.75, "K": 0.81, "O": -1.4}, "mean_basin_volumes_Å3": {"Rb": 31.4, "K": 22.0, "O": 23.2}}, "ground_state": {"method": "r²SCAN+rVV10", "program": "our DFT code", "energy_above_hull_meV_per_atom": 119, "magnetic_order": "ferromagnetic", "kind_of_order_is_decided_in_this_method": false}, "notes_on_the_results": {"notes": ["The basins leave out 5% of the cell, where the density is under 0.001 electrons per bohr³.", "The remaining notes are on the crystal's structure and ground state.", "Started from a learned potential's guess instead, DFT relaxes the crystal into another form, with space group R-3 and 25.21 Å³ per atom, which is 13 meV per atom lower, and which the energy above the hull doesn't count.", "The magnetic order is undecided, since the lowest states are too close to rank with confidence. DFT often gives a metal weak moments that the real one lacks, so this one's may not be real.", "The ground state's Fermi level lies less than 0.1 eV below a gap of about 0.4 eV, with 1 hole between them for every 20 atoms. The crystal's carriers and moments are those of holes in its anions' p bands. A functional without exact exchange spreads such holes too far, and so can a hybrid on the same symmetric structure. A real crystal would probably trap them, on single anions or in bonds between two, and not be a magnetic metal."]}, "run_times": {"this_property": ["Our DFT code, r²SCAN+rVV10 single point with Bader charges (20 atoms, 6×6×6 k-mesh, spin-polarised): 2.4 min on 16 vCPUs (Intel Xeon)."]}}